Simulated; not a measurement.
{"property": "hyperfine couplings of a paramagnetic defect, as ESR and ENDOR would see them", "host": "α-quartz SiO₂", "formula": "SiO2", "defect": "Sb on a site of Si", "symbol": "Sb_Si", "charge": 0, "spin_S": "1/2", "method": "Every coupling is calculated by DFT, and not measured, in the plane-wave PAW program VASP 6.6.1 (a patched build), with the tensors as in Szász, Hornos, Marsman and Gali (Phys. Rev. B 88, 075202). Each is under its method's name: the screened hybrid HSE06; DD-PBE0, an unscreened hybrid with a share of 1/ε∞ = 0.417 of exact exchange (with ε∞ from r²SCAN in our DFT code); the meta-GGA r²SCAN; or the GGA PBEsol. With less exact exchange a trapped carrier tends to spread further. The cell has 144 sites, on r²SCAN's lattice from our DFT code, with the Γ point alone, a cutoff of 400 eV and the PAW files O, Sb_d_GW and Si_GW. The starting structure and the spin came from an earlier search over sites, shapes and spins, in r²SCAN and HSE06 in our DFT code. HSE06 relaxed it at that spin, aiming at forces under 0.05 eV/Å. Each method was then made self-consistent at that one structure and spin, from HSE06's orbitals. The contact term includes VASP's perturbative term for the core's polarisation at O, which VASP finds with a GGA's potential in every method. It leaves out the frozen core's polarisation at Sb and Si. The calculation is scalar-relativistic, with no spin–orbit coupling, and so has no g shift and no orbital term. It has no vibrations either. Nuclear spins, moments and abundances are from EasySpin's table, after Stone (IAEA INDC(NDS)-0658 and 0650).", "lab_check": "For nuclei other than transition-metal guests' own, the method passed its check against 73 measured couplings of 45 centres: HSE06's median error in a coupling's size was 7%, with 65 within 30%. DD-PBE0's was 7%, r²SCAN's 10% and PBEsol's 19%. HSE06's median error in 16 measured quadrupole couplings' sizes was 8%, and 58 of 71 centres had the point group of their source's model. Signs weren't checked, and many of the measured values were read from abstracts or from others' tables. Another 8 measured centres have no finished calculation.", "known_error": "In tests in HSE06 on a few centres, the largest coupling of the atom with the most spin changed by up to 7% in a cell twice as large (5 centres, in SiC, AlN, Si₃N₄ and HfO₂), by up to 3% with a higher cutoff and finer grids (9 centres), and by under 1% when relaxed further (10). In the first two of those tests, weaker couplings changed by up to 11% and 6%. All of those were at the Γ point. For five more centres in smaller cells of InGaZnO₄, In₂O₃ and ZnO, three of them at a mean-value point, the higher cutoff and finer grids changed none by over 4%. In narrower gaps the spin reaches further, and the errors are larger: for Se⁺ in Si, in PBEsol, 512 sites on a mesh changed the nearest Si's coupling by about 20%, and a weaker one by over a factor of two. Each PAW file was tested on a few small radicals or free ions, against all-electron X2C in PySCF in the same functional, with the coupling's operator by our own code. Each isotope below has VASP's error in a for the worst test with s-like spin, and for the worst with pure p or d spin, whose a comes from polarisation alone, where there was such a test. Those errors are percentages of the all-electron HSE06 value, and a positive one lies on the side away from zero. With p or d spin, much of r²SCAN's and PBEsol's difference from HSE06 in a is this error in the core's treatment, so b and the atoms' spins compare the functionals more fairly. The field gradients weren't tested in that way. Quadrupole couplings of B, Zn, Ga, Ge and In may be somewhat off. Searching 47 defects again, with three times the random moves, found a state that was over 0.1 eV lower at 5 of their 154 stable charges (3%), all in oxides.", "definitions": "Couplings are for H = S·A·I, with the state's whole spin S, and include the sign of the isotope's magnetic moment. The isotropic part a is the contact term. The axial part b is half of the dipolar principal value of largest size, so an axial tensor has a + 2b along its axis and a − b across it. At g = 2, 28.0 MHz splits a line by 1 mT. Vzz is the electric field gradient's principal value of largest size, and η is |Vxx − Vyy|/|Vzz|. In the methods other than HSE06, b and Vzz are from the principal values whose axes lie nearest to HSE06's. An atom's spin is the net spin, in electrons, of all the space that is nearer to it than to any other atom, so a vacancy's is shared among its neighbours. The parts by angular momentum are those within its PAW sphere, which misses much of a diffuse orbital and can take in some of a neighbour's. Places are in Å from the defect's middle. They and the axes are in the Cartesian frame of the primitive cell below. A small v is a vacancy.", "structure_in_HSE06": {"in_words": "One Sb lies 0.32 Å from a 4-fold site of Si, with 4 O at 1.90 to 1.99 Å.", "atoms_as_element_x_y_z_spin": ["Sb 0.00 0.00 0.00 0.38", "O 1.82 0.09 0.53 0.04", "O 0.16 -1.41 -1.27 0.02", "O 0.06 1.50 -1.27 0.23", "O -0.86 -1.10 1.42 0.24"]}, "spin_on_all_atoms_by_element": {"HSE06": {"O": 0.61, "Sb": 0.38, "Si": 0.01}, "DD-PBE0": {"O": 0.6, "Sb": 0.39, "Si": 0.0}, "r²SCAN": {"O": 0.62, "Sb": 0.38, "Si": 0.01}, "PBEsol": {"O": 0.63, "Sb": 0.35, "Si": 0.01}}, "isotopes": {"¹²¹Sb": {"I": "5/2", "γ/2π_MHz/T": 10.255, "Q_barn": -0.543, "natural_abundance_percent": 57.21, "tests_on_radicals": {"with s-like spin": {"all_electron_a_in_HSE06_MHz": 2781, "VASP's_error_percent": {"HSE06": 3, "r²SCAN": -2, "PBEsol": 7}}, "with pure p spin": {"all_electron_a_in_HSE06_MHz": -213, "VASP's_error_percent": {"HSE06": 0, "r²SCAN": 128, "PBEsol": -37}}, "VASP's_error_in_b_in_HSE06_percent": 0}}, "¹⁷O": {"I": "5/2", "γ/2π_MHz/T": -5.774, "Q_barn": -0.0256, "natural_abundance_percent": 0.038, "tests_on_radicals": {"with s-like spin": {"all_electron_a_in_HSE06_MHz": -275, "VASP's_error_percent": {"HSE06": 3, "r²SCAN": 15, "PBEsol": 6}}, "with pure p spin": {"all_electron_a_in_HSE06_MHz": -58.8, "VASP's_error_percent": {"HSE06": 5, "r²SCAN": 69, "PBEsol": 19}}, "VASP's_error_in_b_in_HSE06_percent": 2}}, "²⁹Si": {"I": "1/2", "γ/2π_MHz/T": -8.465, "natural_abundance_percent": 4.6832, "tests_on_radicals": {"with s-like spin": {"all_electron_a_in_HSE06_MHz": -416, "VASP's_error_percent": {"HSE06": 1, "r²SCAN": -5, "PBEsol": 2}}, "with pure p spin": {"all_electron_a_in_HSE06_MHz": -145, "VASP's_error_percent": {"HSE06": 3, "r²SCAN": -15, "PBEsol": 8}}, "VASP's_error_in_b_in_HSE06_percent": -1}}}, "about_the_shells": "No symmetry was imposed on the runs. The approximate point group has those of the crystal's operations that keep the nearby atoms within 0.07 Å (0.2 Å in a flexible network, if its bonds match), and the main spins and their couplings within 15%, in HSE06 or on a mesh if one was run. Spins and tensors are averaged over it, since the supercell and its k-point often have less symmetry than the defect. Where they split like nuclei by more than that, the group found is too low. A shell is the nuclei of one element that lie about as far from the defect's middle and whose principal values match within about 5% of the largest, by symmetry or by chance. Its values are their mean, and its place, neighbours and axis are those of one of them. Only the defect's own atoms, those with the most spin and the most strongly coupled are given, and none that lies nearly as close to the defect's image in the next cell. The values are for one frozen structure, whose spin can be gathered on fewer atoms than ESR finds. A real centre that hops or tunnels between like distortions shows their average, and one on another of the host's sites may differ.", "approximate_point_group": "C1", "shells": [{"nucleus": "¹²¹Sb", "count": 1, "role": "the defect's own and the one with the most spin in HSE06", "place_Å": "0.00 0.00 0.00", "neighbours": "4 O at 1.90 to 1.99 Å", "spin_on_each_atom": {"HSE06": 0.38, "DD-PBE0": 0.391, "r²SCAN": 0.375, "PBEsol": 0.352}, "spin_in_its_sphere_in_HSE06": {"s": 0.215, "p": 0.063, "d": 0.023, "f": 0.017}, "isotropic_a_MHz": {"HSE06": 9805, "DD-PBE0": 9967, "r²SCAN": 9829, "PBEsol": 9352}, "axial_b_MHz": {"HSE06": 141, "DD-PBE0": 161, "r²SCAN": 133, "PBEsol": 106}, "principal_values_in_HSE06_MHz": [10087, 9715, 9613], "axis_of_b_in_HSE06": "0.76 -0.56 -0.33", "quadrupole_coupling_eQVzz/h_MHz": {"HSE06": -209, "DD-PBE0": -225, "r²SCAN": -199, "PBEsol": -181}, "η_in_HSE06": 0.87}, {"nucleus": "¹⁷O", "count": 1, "place_Å": "0.06 1.50 -1.27", "from_the_nearest_atom_with_the_most_spin_Å": 1.97, "neighbours": "1 Si at 1.62 Å and 1 Sb at 1.97 Å", "spin_on_each_atom": {"HSE06": 0.234, "DD-PBE0": 0.234, "r²SCAN": 0.234, "PBEsol": 0.232}, "spin_in_its_sphere_in_HSE06": {"s": 0.013, "p": 0.201}, "isotropic_a_MHz": {"HSE06": -99.7, "DD-PBE0": -109, "r²SCAN": -109, "PBEsol": -87.6}, "core's_part_of_a_in_HSE06_MHz": 33.4, "axial_b_MHz": {"HSE06": -40.9, "DD-PBE0": -41.7, "r²SCAN": -41.0, "PBEsol": -38.8}, "principal_values_in_HSE06_MHz": [-182, -58.9, -58.7], "axis_of_b_in_HSE06": "-0.34 -0.58 0.74", "quadrupole_coupling_eQVzz/h_MHz": {"HSE06": -5.02, "DD-PBE0": -5.13, "r²SCAN": -4.76, "PBEsol": -4.75}, "η_in_HSE06": 0.87}, {"nucleus": "¹⁷O", "count": 1, "place_Å": "-0.86 -1.10 1.42", "from_the_nearest_atom_with_the_most_spin_Å": 1.99, "neighbours": "1 Si at 1.63 Å and 1 Sb at 1.99 Å", "spin_on_each_atom": {"HSE06": 0.244, "DD-PBE0": 0.246, "r²SCAN": 0.242, "PBEsol": 0.239}, "spin_in_its_sphere_in_HSE06": {"s": 0.012, "p": 0.211}, "isotropic_a_MHz": {"HSE06": -91.6, "DD-PBE0": -101, "r²SCAN": -101, "PBEsol": -79.5}, "core's_part_of_a_in_HSE06_MHz": 35.4, "axial_b_MHz": {"HSE06": -43.1, "DD-PBE0": -44.3, "r²SCAN": -42.6, "PBEsol": -40.1}, "principal_values_in_HSE06_MHz": [-178, -48.7, -48.4], "axis_of_b_in_HSE06": "0.20 0.76 -0.62", "quadrupole_coupling_eQVzz/h_MHz": {"HSE06": 4.83, "DD-PBE0": 4.93, "r²SCAN": 4.6, "PBEsol": 4.54}, "η_in_HSE06": 0.99}, {"nucleus": "¹⁷O", "count": 1, "place_Å": "1.82 0.09 0.53", "from_the_nearest_atom_with_the_most_spin_Å": 1.9, "neighbours": "1 Si at 1.62 Å and 1 Sb at 1.90 Å", "spin_on_each_atom": {"HSE06": 0.041, "DD-PBE0": 0.038, "r²SCAN": 0.041, "PBEsol": 0.048}, "spin_in_its_sphere_in_HSE06": {"s": 0.004, "p": 0.033}, "isotropic_a_MHz": {"HSE06": -37.5, "DD-PBE0": -36.6, "r²SCAN": -38.4, "PBEsol": -39.5}, "core's_part_of_a_in_HSE06_MHz": 5.01, "axial_b_MHz": {"HSE06": -7.53, "DD-PBE0": -7.21, "r²SCAN": -7.53, "PBEsol": -8.0}, "principal_values_in_HSE06_MHz": [-52.5, -30.0, -29.8], "axis_of_b_in_HSE06": "0.98 -0.18 -0.11", "quadrupole_coupling_eQVzz/h_MHz": {"HSE06": -6.43, "DD-PBE0": -6.55, "r²SCAN": -6.14, "PBEsol": -6.11}, "η_in_HSE06": 0.36}, {"nucleus": "¹⁷O", "count": 1, "place_Å": "0.16 -1.41 -1.27", "from_the_nearest_atom_with_the_most_spin_Å": 1.91, "neighbours": "1 Si at 1.61 Å and 1 Sb at 1.91 Å", "spin_on_each_atom": {"HSE06": 0.022, "DD-PBE0": 0.019, "r²SCAN": 0.022, "PBEsol": 0.027}, "spin_in_its_sphere_in_HSE06": {"s": 0.005, "p": 0.014}, "isotropic_a_MHz": {"HSE06": -40.8, "DD-PBE0": -37.9, "r²SCAN": -41.3, "PBEsol": -46.6}, "core's_part_of_a_in_HSE06_MHz": 1.61, "axial_b_MHz": {"HSE06": -3.77, "DD-PBE0": -3.52, "r²SCAN": -3.73, "PBEsol": -4.21}, "principal_values_in_HSE06_MHz": [-48.3, -37.1, -36.9], "axis_of_b_in_HSE06": "-0.34 0.71 0.62", "quadrupole_coupling_eQVzz/h_MHz": {"HSE06": -6.77, "DD-PBE0": -6.89, "r²SCAN": -6.47, "PBEsol": -6.45}, "η_in_HSE06": 0.31}, {"nucleus": "²⁹Si", "count": 1, "place_Å": "1.15 -2.53 -1.85", "from_the_nearest_atom_with_the_most_spin_Å": 3.34, "neighbours": "4 O at 1.61 to 1.62 Å", "spin_on_each_atom": {"HSE06": 0.003, "DD-PBE0": 0.003, "r²SCAN": 0.003, "PBEsol": 0.004}, "spin_in_its_sphere_in_HSE06": {"s": 0.002, "p": 0.002, "d": 0.001}, "isotropic_a_MHz": {"HSE06": -13.9, "DD-PBE0": -12.4, "r²SCAN": -14.3, "PBEsol": -17.0}, "axial_b_MHz": {"HSE06": -0.98, "DD-PBE0": -0.93, "r²SCAN": -0.96, "PBEsol": -1.08}, "principal_values_in_HSE06_MHz": [-15.9, -12.9, -12.9], "axis_of_b_in_HSE06": "-0.65 0.69 0.32"}, {"nucleus": "¹⁷O", "count": 1, "place_Å": "-0.41 2.32 2.33", "from_the_nearest_atom_with_the_most_spin_Å": 3.32, "neighbours": "2 Si at 1.62 to 1.63 Å", "spin_on_each_atom": {"HSE06": 0.021, "DD-PBE0": 0.022, "r²SCAN": 0.022, "PBEsol": 0.021}, "spin_in_its_sphere_in_HSE06": {"s": 0.001, "p": 0.006}, "isotropic_a_MHz": {"HSE06": -10.7, "DD-PBE0": -11.1, "r²SCAN": -13.1, "PBEsol": -10.5}, "core's_part_of_a_in_HSE06_MHz": 0.86, "axial_b_MHz": {"HSE06": -1.48, "DD-PBE0": -1.49, "r²SCAN": -1.75, "PBEsol": -1.5}, "principal_values_in_HSE06_MHz": [-13.7, -9.29, -9.23], "axis_of_b_in_HSE06": "0.03 0.66 0.75", "quadrupole_coupling_eQVzz/h_MHz": {"HSE06": -5.32, "DD-PBE0": -5.41, "r²SCAN": -5.08, "PBEsol": -5.03}, "η_in_HSE06": 0.35}, {"nucleus": "²⁹Si", "count": 1, "place_Å": "-2.35 -0.63 1.88", "from_the_nearest_atom_with_the_most_spin_Å": 3.08, "neighbours": "4 O at 1.60 to 1.63 Å", "spin_on_each_atom": {"HSE06": 0.0, "DD-PBE0": -0.001, "r²SCAN": 0.0, "PBEsol": 0.003}, "spin_in_its_sphere_in_HSE06": {"s": -0.001, "p": -0.002, "d": 0.001}, "isotropic_a_MHz": {"HSE06": 10.3, "DD-PBE0": 12.1, "r²SCAN": 10.1, "PBEsol": 8.06}, "axial_b_MHz": {"HSE06": -0.62, "DD-PBE0": -0.59, "r²SCAN": -0.59, "PBEsol": -0.66}, "principal_values_in_HSE06_MHz": [11.3, 10.5, 9.01], "axis_of_b_in_HSE06": "-0.68 0.70 -0.23"}], "agreement_between_methods": {"about": "Each is against HSE06. The overlap is 1 − Σ|s − s′|/Σ(|s| + |s′|) over all atoms, and is 1 where their spins are the same. The counts and the mean are over the shells above that have a principal value of 5 MHz or more in HSE06, and the mean is of the changes' sizes, in the principal value whose axis lies nearest to that of HSE06's largest.", "DD-PBE0": {"overlap_of_the_atoms'_spins": 0.98, "shells_with_the_same_sign_of_a": "8 of 8", "same_strongest_shell": true, "mean_change_in_the_largest_principal_value_percent": 7}, "r²SCAN": {"overlap_of_the_atoms'_spins": 0.99, "shells_with_the_same_sign_of_a": "8 of 8", "same_strongest_shell": true, "mean_change_in_the_largest_principal_value_percent": 5}, "PBEsol": {"overlap_of_the_atoms'_spins": 0.97, "shells_with_the_same_sign_of_a": "8 of 8", "same_strongest_shell": true, "mean_change_in_the_largest_principal_value_percent": 10}}, "host_crystal": {"space_group": "P3_221", "primitive_cell_Å": ["4.9192 0.0000 0.0000", "-2.4596 4.2602 0.0000", "0.0000 0.0000 5.4160"], "supercell_matrix": [[-2, 1, 0], [-2, -3, 0], [2, 1, 2]], "nearest_image_Å": 13}, "run_times": ["a rough start in PBEsol or PBEsol+U, an HSE06 relaxation, and the couplings in HSE06 and then in the three other methods, in VASP (144 atoms): 5,376 s on 16 vCPUs (AMD EPYC)."]}